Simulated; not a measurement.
{"formula": "Ca2Mg5Si8O22(OH)2", "space_group": "C2/m", "property": "band gap", "method": {"name": "HSE06, without phonons or spin–orbit coupling, but for the values that name the coupling", "program": "dft"}, "notes": ["Coordinates of k are in the reciprocal axes of the conventional cell."], "structure": {"cell": {"a": 9.849, "b": 18.033, "c": 5.28, "beta": 104.69}, "sites": [["Ca", "4g", 0, 0.2779, 0], ["Mg", "2c", 0, 0, 0.5], ["Mg", "4g", 0, 0.0878, 0], ["Mg", "4h", 0, 0.1764, 0.5], ["H", "4i", 0.2108, 0, 0.2658], ["Si", "8j", 0.212, 0.3285, 0.6962], ["Si", "8j", 0.2203, 0.4158, 0.2039], ["O", "4i", 0.1101, 0, 0.2154], ["O", "4i", 0.3368, 0, 0.7901], ["O", "8j", 0.1114, 0.0861, 0.7175], ["O", "8j", 0.1184, 0.1715, 0.2239], ["O", "8j", 0.1345, 0.2517, 0.7083], ["O", "8j", 0.154, 0.3653, 0.4004], ["O", "8j", 0.1566, 0.3815, 0.9109]], "relaxed_in": "r²SCAN", "starting_structure": "a measured one from the Crystallography Open Database"}, "values": {"band_gap_eV": 6.87, "gap_type": "direct", "valence_top_at": "Γ", "conduction_bottom_at": "Γ", "least_direct_gap_eV": 6.87, "band_gap_with_spin_orbit_eV": 6.87}, "ground_state": {"method": "r²SCAN", "program": "dft", "energy_above_hull_meV_per_atom": 0, "band_gap_eV": 5.79, "magnetic_order": "none"}, "notes_on_the_results": {"notes": ["The valence bands are as high at the zone-boundary point k = (0, 1, 0), to within 0.01 eV.", "Spin–orbit coupling doesn't change the gap in r²SCAN on this structure, and so is taken not to change HSE06's."], "on_the_method": {"known_error": "In our tests on 19 crystals other than halides to which it gave over 6 eV, HSE06 missed the measured gap, mostly an edge of absorption, by 0.65 eV on average, and was usually too narrow."}}, "run_times": {"this_property": ["HSE06 single point with band energies (41 atoms, 12 k-points, bands at 4 k-points): 31 s on 16 vCPUs (AMD EPYC).", "r²SCAN+SOC single point with band energies (41 atoms, 24 k-points, with a search for the band edges over many further k-points): 53 s on 16 vCPUs (AMD EPYC).", "Together these used 22 vCPU-minutes.", "Of these, the runs added for a study of the band edges with spin–orbit coupling (methods run: r²SCAN+SOC) used 14 vCPU-minutes.", "A calculation may also rest on runs that weren't added for it."]}}